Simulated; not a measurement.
{"formula": "Cr2UVO8", "space_group": "Cmmm", "property": "band gap", "method": {"name": "HSE06, without phonons or spin–orbit coupling", "program": "dft", "known_error": "In our tests on 44 magnetic insulators of 3d metals, HSE06 missed the measured gap, mostly an edge of absorption, by 0.7 eV on average, and was usually too wide."}, "notes": ["The least direct gap is taken within one spin.", "Spin–orbit coupling, which is left out, may narrow this gap, as it does those of UO₃'s forms by 0.4 to 1.0 eV (Wei et al., 2025).", "Without it, HSE06's gaps for four of those are 0.3 to 1.3 eV wider than the measured ones.", "HSE06 can hold up moments and open a false gap in a compound that is really a metal, as many with one d electron or a mixed valence are.", "HSE06 with spin–orbit coupling isn't set up here for magnets.", "Coordinates of k are in the reciprocal axes of the conventional cell.", "The remaining notes are on the crystal's structure and ground state.", "r²SCAN+U can choose the wrong magnetic order, or give one to a crystal that really has none."], "structure": {"cell": {"a": 6.449, "b": 6.548, "c": 6.225}, "sites": [["Cr", "4k", 0, 0, 0.2656], ["U", "2b", 0.5, 0, 0], ["V", "2c", 0.5, 0, 0.5], ["O", "4g", 0.1857, 0, 0], ["O", "4h", 0.2046, 0, 0.5], ["O", "8n", 0, 0.301, 0.2645]], "relaxed_in": "r²SCAN+U (U = 1 eV on Cr, 1 eV on uranium and 1 eV on V)", "starting_structure": "a calculated one from the Alexandria database"}, "values": {"band_gap_eV": 1.91, "gap_type": "indirect", "valence_top_at": "zone-boundary point k = (0, 1, 0)", "conduction_bottom_at": "zone-boundary point k = (0, 1, 0.5)", "least_direct_gap_eV": 2.11, "least_direct_gap_at": "zone-boundary point k = (0, 1, 0)", "band_gap_with_spin_orbit_eV": null, "sizes_of_the_largest_moments_within_atomic_spheres_μB": {"Cr": 2.44, "V": 0.86, "U": 0.13}}, "ground_state": {"method": "r²SCAN+U", "program": "dft", "energy_above_hull_meV_per_atom": 66, "band_gap_eV": 0.59, "band_gap_with_spin_orbit_eV": 0.58, "magnetic_order": "ferromagnetic"}, "notes_on_the_results": {"notes": ["Both edges belong to the majority spin."]}, "run_times": {"this_property": ["HSE06 single point with band energies (12 atoms, 64 k-points, bands at 1 k-point, spin-polarised): 1.7 min on 16 vCPUs (Intel Xeon)."]}}